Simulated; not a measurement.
{"formula": "Mn3Sb(PO4)6", "space_group": "R3", "property": "Bader charges", "method": {"name": "r²SCAN+U (U = 1.7 eV on Mn), with Bader's analysis of the density", "program": "our DFT code", "known_error": "In our tests on over 100 crystals, our DFT code's and VASP's mean charges of an element differed by 0.01 e in the median, and by about 0.3 e at most, in perchlorates, where our DFT code's match a calculation with all the electrons."}, "notes": ["Sites are numbered by element in the order of the structure's list, and are given only where an element's atoms differ by 0.05 e or more.", "A Bader charge is not an oxidation state: in a salt it's usually smaller, and in an alloy it also counts how the atoms share the space.", "Our own script averages the atoms' charges, and gives any maximum of the density on a bond between two like atoms of a non-metal or metalloid to those atoms.", "Electrons between the atoms, as in an electride, count as an atom's unless the density has a maximum there.", "The values leave out spin–orbit coupling.", "The remaining notes are on the crystal's structure and ground state.", "r²SCAN+U can choose the wrong magnetic order, or give one to a crystal that really has none."], "caution": "The crystal's structure or ground state is in some doubt; see the notes after the results.", "values": {"mean_charges_e": {"Mn": 2.17, "Sb": 3.32, "P": 3.9, "O": -1.39}, "charges_of_unlike_sites_e": {"O1": -1.38, "O2": -1.44, "O3": -1.37, "O4": -1.37, "O5": -1.47, "O6": -1.35, "O7": -1.32, "O8": -1.38}, "mean_basin_volumes_Å3": {"Mn": 6.5, "Sb": 8.3, "P": 2.7, "O": 14.9}}, "structure": {"cell": {"a": 8.128, "c": 21.679}, "sites": [["Mn", "3a", 0, 0, 0], ["Mn", "3a", 0, 0, 0.2101], ["Mn", "3a", 0, 0, 0.5077], ["Sb", "3a", 0, 0, 0.7183], ["P", "9b", 0.0012, 0.712, 0.6065], ["P", "9b", 0.0065, 0.2852, 0.1103], ["O", "9b", 0.0855, 0.866, 0.2591], ["O", "9b", -0.0331, 0.1716, 0.7727], ["O", "9b", 0.008, 0.1959, 0.0484], ["O", "9b", 0.087, 0.8696, 0.5575], ["O", "9b", 0.1395, 0.679, 0.3359], ["O", "9b", 0.2008, 0.4518, 0.8275], ["O", "9b", 0.1371, 0.6345, 0.6135], ["O", "9b", 0.2069, 0.4452, 0.1243]], "relaxed_in": "r²SCAN+U (U = 1.7 eV on Mn)", "starting_structure": "a calculated one from the Materials Project"}, "ground_state": {"method": "r²SCAN+U", "program": "our DFT code", "energy_above_hull_meV_per_atom": 42, "magnetic_order": "ferrimagnetic", "kind_of_order_is_decided_in_this_method": false}, "notes_on_the_results": {"notes": ["The basins leave out 3% of the cell, where the density is under 0.001 electrons per bohr³.", "The remaining notes are on the crystal's structure and ground state.", "The crystal's relaxation moved far from the starting structure.", "The magnetic order is undecided, since the lowest states are too close to rank with confidence.", "The ground state's Fermi level lies less than 0.1 eV below a gap of about 2.1 eV, with 1 hole between them for every 34 atoms. A functional without exact exchange, or a high symmetry, can spread out a carrier that the real crystal traps.", "The crystal comes out as a metal with its U, which suits insulators: a U favours moments, and an order of charges or orbitals that would open a gap can be missed."]}, "run_times": {"this_property": ["Our DFT code, r²SCAN+U single point with Bader charges (34 atoms, 6×6×6 k-mesh, spin-polarised): 6.5 min on 16 vCPUs (AMD EPYC)."]}}